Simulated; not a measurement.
{"formula": "Pd3Si", "space_group": "Pnma", "property": "relaxed structure and ground state", "method": {"name": "revPBE+D3", "program": "dft", "in_general": "The crystal is relaxed with density functional theory in a plane-wave PAW code, using revPBE+D3, with spin. That is revPBE, a GGA functional, with the D3(BJ) correction for dispersion forces. DFT starts from a learned potential's guess (PET-MAD or PET-OMat) where that lies near the starting structure, and from the starting structure too where the guess goes far. A few collinear magnetic orders are tried wherever a moment survives, and the relaxation keeps the starting symmetry unless such an order lowers it. All this is at 0 K, for perfectly ordered crystals, without zero-point energy, spin–orbit coupling or a Hubbard U."}, "structure": {"cell": {"a": 5.675, "b": 7.518, "c": 5.234}, "sites": [["Pd", "4c", 0.0038, 0.25, 0.0929], ["Pd", "8d", 0.183, 0.0484, 0.68], ["Si", "4c", 0.4009, 0.25, 0.9704]], "relaxed_in": "revPBE+D3", "starting_structure": "a calculated one from the Materials Project", "before_relaxation": {"space_group": "Pnma", "cell": {"a": 5.823, "b": 7.556, "c": 5.292}, "sites": [["Pd", "4c", 0.0054, 0.25, 0.0965], ["Pd", "8d", 0.1783, 0.0521, 0.6769], ["Si", "4c", 0.394, 0.25, 0.9701]]}}, "values": {"volume_Å3_per_atom": 13.96, "density_g_per_cm3": 10.33, "formation_energy_eV_per_atom": -0.674, "band_gap_eV": 0.0, "magnetic_order": "none"}, "notes_on_the_results": {"notes": ["Relaxed Pd₃Si: space group Pnma, 16 atoms in the primitive cell, 13.96 Å³ per atom, 10.33 g/cm³", "Neighbours: Pd1 has 2 Si at 2.34 and 2.36 Å (120° apart) and 8 Pd at 2.75 to 2.90 Å. Pd2 has 3 Si (1 at 2.34, 1 at 2.48 and 1 at 2.54 Å) and 10 Pd at 2.75 to 3.03 Å. Si has 8 Pd at 2.34 to 2.54 Å. The shortest Si–Si distance is 3.66 Å.", "DFT ends in this structure both from the starting structure and from a learned potential's guess.", "Formation energy: −0.674 eV per atom, from fcc Pd (space group Fm-3m) and Si (space group Fd-3m).", "Magnetism: no moments. No lower state came from starting with parallel spins.", "Band gap (revPBE+D3): none, as the valence and conduction bands overlap, by at least 0.67 eV. The density of states at the Fermi level, averaged over about 0.1 eV, is 0.19 per eV per atom."]}, "run_times": {"this_calculation": ["revPBE+D3 single point, 6 runs (16 atoms): from 11 s (144 k-points, spin-polarised, light settings) to 33 s (420 k-points) on 4 vCPUs (AMD EPYC), summing to 1.9 min.", "revPBE+D3 relaxation, 2 runs (16 atoms, 180 k-points): 6 s (2 steps) and 11 s (8 steps) on 16 vCPUs (AMD EPYC).", "revPBE+D3 relaxation (16 atoms, 72 k-points, 5 steps): 25 s on 4 vCPUs (AMD EPYC).", "revPBE+D3 single point with band energies, 2 runs (16 atoms, 200 k-points): 18 s (bands at 205 k-points) and 30 s (bands at 572 k-points) on 16 vCPUs (Intel Xeon).", "revPBE+D3 single point with band energies, 2 runs (16 atoms, 200 k-points, bands at 22 k-points): 13 to 15 s each on 4 vCPUs (AMD EPYC).", "s-dftd3, D3 dispersion energies at several volumes (16 atoms): 1 s on 4 vCPUs (AMD EPYC).", "Together these used 28 vCPU-minutes."]}}